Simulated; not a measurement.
{"formula": "KCuPd2F8", "space_group": "P-1", "property": "magnetic ground state among collinear orders", "method": {"name": "r²SCAN", "program": "dft", "known_error": "On insulators without a U in our tests, it told rightly whether a magnet has a net moment or is an antiferromagnet in 124 of 135, missed measured ordered moments by 0.4 μB on average, and gave an order to 9 of 22 that really have none. Its competing phases and elements may have used any of our builds. Put on one zero, their energies agreed within 0.13 meV per atom in nine of ten, but about one magnetic run in fifty ended in another state."}, "notes": ["The moments are spins alone, and a site's is that within a sphere whose radius is about 0.4 of its atom's shortest bond.", "A label such as F2 counts that element's sites, in the structure's order."], "caution": "Some of these results are doubtful; see the notes after them.", "structure": {"cell": {"a": 4.971, "b": 5.208, "c": 6.813, "alpha": 83.76, "beta": 90.52, "gamma": 84.35}, "sites": [["K", "1a", 0, 0, 0], ["Cu", "1b", 0, 0, 0.5], ["Pd", "2i", 0.4662, 0.4583, 0.2974], ["F", "2i", 0.1482, 0.7005, 0.3123], ["F", "2i", 0.1948, 0.7781, 0.7109], ["F", "2i", 0.3049, 0.1887, 0.4707], ["F", "2i", 0.3954, 0.2972, 0.8996]], "relaxed_in": "r²SCAN", "starting_structure": "a calculated one from the Alexandria database"}, "values": {"magnetic_order": "antiferromagnetic", "kind_of_order_is_decided_in_this_method": true, "net_moment_μB_per_formula_unit": 0.0, "site_moments_μB": {"Cu": [0.77, -0.77], "Pd": [0.31, -0.31], "F2": [0.05, -0.05], "F3": [0.04, -0.04]}, "list_of_orders": [{"order": "the ground state's order (spins opposed in none of the Cu–Pd pairs at 3.53 Å, all at 3.66 Å, none at 3.84 Å and all of the Pd–Pd pairs at 4.18 Å)", "energy_meV_per_magnetic_atom": -12.7}, {"order": "spins opposed in none of the Cu–Pd pairs at 3.53 Å, all at 3.66 Å, none at 3.84 Å and none of the Pd–Pd pairs at 4.18 Å", "energy_meV_per_magnetic_atom": -6.9}, {"order": "spins opposed in none of the Cu–Pd pairs at 3.53 Å, none at 3.66 Å, none at 3.84 Å and all of the Pd–Pd pairs at 4.18 Å", "energy_meV_per_magnetic_atom": -6.5}, {"order": "parallel spins", "energy_meV_per_magnetic_atom": 0}, {"order": "Cu opposed to Pd (spins opposed in all of the Cu–Pd pairs at 3.53 Å, all at 3.66 Å, all at 3.84 Å and none of the Pd–Pd pairs at 4.18 Å)", "energy_meV_per_magnetic_atom": 9.9}]}, "ground_state": {"method": "r²SCAN", "program": "dft", "energy_above_hull_meV_per_atom": 89}, "notes_on_the_results": {"notes": ["By their coarse meshes of k-points, the list's energies can be several meV off.", "Spins are opposed in all of the Cu–Cu pairs at 4.97 Å and in all at 5.21 Å. The spins form alternating (111) layers, 3.4 Å apart. The pairs that F bridges at over 140° are Cu–F–Pd at 3.66 Å (143°), all opposed.", "This is the lowest state found from 25 collinear starts. The list's distances and energies, per Cu, are from rougher runs with fewer k-points, on the structure relaxed from parallel spins. With the two compared states relaxed and with the full k-points, this state lies 16.6 meV per Cu below parallel spins. The list leaves out further states, from +2.7 up. In the list, the states at 0 and +9.9 are metals.", "Without a U, the gap in r²SCAN of a compound with moments on an open d shell can be several times too narrow."]}}